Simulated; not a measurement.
{"material": "amorphous SiO₂/largely crystalline HfO₂ with an oxide layer of V, at 3.6×10¹⁴ cations/cm²", "family": "thinner and thicker dipole layers between amorphous silica and largely crystalline hafnia", "design": {"dopant": "V", "codopant": null, "share": 50, "cations": 4}, "added_cations_1e14_per_cm2": {"V": 3.63}, "method": "Learned potentials made this structure. NEP89 quenched the two films, and PET-MAD relaxed them, and then, with every mass set to 25 u, melted the middle of the stack at 5000 K, held it at 3200 K for 4.5 ps, cooled it to 1400 K in 9 ps and then to 100 K, and relaxed it. r²SCAN at 500 eV (PAW, Γ point, dipole correction) then relaxed it for up to 12 steps, towards 0.12 eV/Å. Atoms tagged 0 stayed where the potentials put them, and those tagged 2 moved as one body. The undoped stacks' and crystalline oxides' values were calculated beforehand in the DFT code, with the same PAW files. A threshold shift is the vacuum step of a blank, which is the same stack with a layer of HfO₂, less this stack's. The blank's layer has as many cations as this one. What HSE06 adds to the blank is taken from a blank with eight. No cell was tested for whether bonds still join the silica to the hafnia.", "check_against_measurements": "At this dose the method failed its check. With La, Al and Y, mean shifts from the blank were 0.165 V off, where predicting no shift gives 0.166, though the three came out in the measured order. From the stack with no layer, which wasn't the check's zero, they were 0.05 V off. The measured values were interpolated or scaled from other doses, and the other elements and quantities are unchecked at this one. No measured shift was compared for V.", "limits": "There is no silicon channel, gate metal or fixed charge, and the layer was put at the interface by hand. The potentials have no explicit long-range electrostatics. PET-MAD's energies favour large dipoles more than r²SCAN's do, so it probably exaggerates differences between layers. The slab's free faces can set its gap. The melt's height is fixed by an assumed volume for each oxide, which the added thickness mostly repeats.", "note": "This is one small glass. Its step scatters from glass to glass by 0.6 to 1.2 V, depending on the layer, so only the mean of many is a prediction. A state's shares are as the DFT code divides it among the atoms, and another division would give other shares.", "zero_of_the_shifts": "The blank only adds HfO₂ to HfO₂, which should shift nothing, yet its vacuum step lies 0.21 ± 0.05 V from that of the stack with no layer, for an unknown cause. So the zero of these shifts is unsure by about that much, and those from the blank were mostly more negative than the measured ones. This layer's mean shift is negative from the blank and positive from the stack with no layer, so the calculation doesn't show which way it moves a threshold.", "threshold_shift_of_all_cells_V": {"mean": -0.183, "standard_error": 0.064, "cells": 127, "mean_from_the_stack_with_no_layer": 0.032}, "r2SCAN": {"vacuum_step_hafnia_less_silica_eV": -0.019, "slab_gap_eV": 1.19, "highest_filled_state_shares": {"O": 0.95, "Si": 0.0, "Hf": 0.04, "V": 0.0}, "lowest_empty_state_shares": {"O": 0.26, "Si": 0.03, "Hf": 0.0, "V": 0.72}, "threshold_shift_V": -0.306, "largest_force_left_eV_per_angstrom": 0.103, "dopants": {"V": {"effective_coordination_number": 4.01, "oxygen_bond_angstrom": 1.742, "share_of_its_oxygens_on_Si": 0.33, "share_of_its_oxygens_on_Hf": 0.67}}, "Si_O_Si_bridges": 43, "oxygens_on_one_Si": 9, "O_O_bonds": 0}, "structure_from_the_learned_potentials": {"cell_angstrom": [10.5, 10.5, 29.0], "elements": "O Si O O O O Si O O O Si O O O Si O O Si O Si O Si O O O Si O Si Si O Si Si O O O O Si O O O O O Si O O O O O Si Si Si Si O O O O O O O O Si O O Si Si Si O O Si O Si O Hf O O O Hf Hf Hf O O O Hf Hf O O O Hf Hf O O Hf O O O O Hf O O Hf Hf Hf O O O O O O Hf O Hf O O O O O Hf O Hf Hf O Hf O Hf O O O O O O Hf O Hf O O O O O Hf Hf O O O O O O O O O O O V O V O V O V", "tags": "10101111011001011011101010001011110111000010000100101010010000010110110022222221112212211212111112211222112221112121212121212121221122121211121111111111111111", "positions_angstrom": [[9.603, 5.963, 20.017], [9.276, 6.598, 9.095], [1.546, 9.861, 10.617], [2.996, 5.014, 5.378], [8.253, 1.975, 11.373], [8.137, 0.289, 13.405], [0.307, 3.362, 14.34], [10.358, 10.363, 12.358], [1.563, 6.036, 7.109], [8.72, 6.279, 10.581], [0.426, 0.44, 10.967], [9.256, 2.443, 7.663], [2.486, 1.594, 9.103], [5.957, 6.589, 16.589], [8.118, 1.306, 7.552], [9.732, 0.44, 9.857], [7.434, 4.753, 15.413], [5.619, 5.34, 8.649], [3.588, 0.729, 11.604], [3.147, 9.925, 10.746], [8.395, 8.073, 12.557], [3.418, 9.474, 7.632], [4.42, 3.215, 12.155], [8.483, 7.932, 8.577], [3.47, 5.673, 12.153], [4.455, 5.193, 6.081], [5.246, 6.572, 5.719], [1.819, 4.564, 6.446], [8.036, 4.44, 14.007], [4.248, 5.209, 7.739], [4.416, 1.66, 12.666], [1.686, 2.79, 9.891], [2.313, 8.348, 15.082], [9.624, 4.295, 13.781], [0.328, 7.123, 9.042], [7.567, 9.983, 10.926], [9.886, 0.305, 13.825], [2.718, 3.924, 10.351], [0.644, 3.569, 8.95], [4.739, 2.2, 7.795], [10.146, 8.079, 6.668], [4.772, 8.794, 7.056], [7.563, 9.449, 12.441], [6.522, 4.073, 8.13], [7.016, 1.912, 6.518], [3.622, 9.763, 9.235], [6.17, 6.789, 8.177], [10.307, 1.811, 14.066], [5.922, 2.996, 7.039], [5.887, 7.631, 6.804], [8.198, 0.807, 10.234], [8.675, 8.676, 7.151], [4.072, 1.418, 14.206], [8.685, 10.321, 7.2], [0.951, 1.974, 11.092], [0.257, 4.085, 6.342], [2.465, 3.141, 6.967], [0.595, 3.52, 15.876], [2.119, 8.528, 7.485], [7.323, 1.287, 8.966], [10.026, 3.853, 7.796], [3.101, 0.407, 6.899], [5.366, 3.873, 5.779], [7.404, 1.757, 12.726], [0.922, 7.451, 7.548], [7.82, 6.688, 11.848], [6.3, 7.158, 11.377], [9.201, 5.213, 8.196], [3.982, 4.451, 11.198], [5.148, 5.034, 10.189], [3.167, 1.871, 7.647], [7.318, 8.254, 6.314], [9.716, 2.482, 22.092], [8.361, 9.486, 23.553], [3.111, 5.982, 23.563], [8.361, 5.981, 23.554], [9.729, 5.981, 22.086], [7.06, 4.229, 23.192], [9.729, 9.483, 22.084], [1.837, 6.224, 19.432], [0.766, 0.77, 18.904], [1.656, 3.809, 13.509], [1.814, 7.731, 23.192], [7.066, 7.732, 23.184], [9.228, 4.722, 17.652], [8.303, 0.746, 21.602], [5.911, 2.484, 23.62], [0.819, 2.084, 17.248], [7.472, 8.437, 19.579], [3.053, 4.224, 21.611], [5.73, 7.663, 19.004], [1.806, 0.734, 23.2], [6.863, 5.267, 18.669], [4.234, 9.557, 20.074], [4.357, 5.942, 20.034], [5.963, 1.227, 12.372], [3.479, 7.753, 19.491], [0.659, 2.482, 23.622], [5.582, 4.23, 21.808], [5.621, 1.403, 18.685], [2.92, 4.471, 19.437], [4.477, 5.982, 22.09], [0.333, 4.229, 21.809], [5.921, 5.987, 23.612], [1.779, 8.906, 19.448], [9.669, 2.6, 19.999], [3.065, 7.734, 21.608], [5.581, 0.736, 21.808], [4.465, 2.483, 22.099], [4.319, 2.389, 19.909], [2.557, 0.308, 19.564], [7.057, 10.336, 19.011], [5.922, 9.48, 23.614], [5.305, 1.754, 16.692], [5.592, 7.734, 21.796], [9.416, 1.418, 17.319], [7.06, 0.735, 23.191], [7.317, 2.454, 19.004], [4.476, 9.484, 22.092], [0.372, 7.876, 15.298], [3.102, 2.485, 23.58], [0.184, 7.525, 19.105], [8.304, 4.223, 21.604], [8.527, 4.18, 19.377], [0.67, 5.986, 23.616], [0.519, 7.588, 17.211], [3.11, 9.485, 23.564], [3.767, 0.476, 18.029], [0.333, 0.736, 21.809], [3.052, 0.746, 21.613], [3.977, 7.7, 15.719], [4.908, 7.202, 13.846], [1.808, 4.229, 23.199], [8.353, 2.484, 23.571], [8.491, 7.614, 18.179], [0.344, 7.733, 21.799], [3.646, 7.266, 17.577], [8.316, 7.734, 21.598], [9.007, 0.892, 19.129], [8.14, 6.076, 16.718], [9.159, 6.875, 15.287], [0.669, 9.479, 23.615], [1.728, 3.241, 18.554], [1.067, 6.51, 13.688], [4.29, 4.677, 17.923], [9.48, 9.354, 19.895], [2.283, 1.167, 16.151], [10.116, 9.708, 14.914], [6.052, 9.24, 12.952], [3.198, 5.716, 14.982], [7.421, 2.951, 13.714], [2.339, 5.447, 13.605], [4.529, 9.71, 15.812], [5.414, 5.992, 18.127], [3.7, 8.629, 11.602], [3.991, 0.824, 16.012], [7.577, 5.468, 12.83], [5.072, 7.894, 12.386]]}, "structure_after_r2SCAN": {"cell_angstrom": [10.5, 10.5, 29.0], "elements": "O Si O O O O Si O O O Si O O O Si O O Si O Si O Si O O O Si O Si Si O Si Si O O O O Si O O O O O Si O O O O O Si Si Si Si O O O O O O O O Si O O Si Si Si O O Si O Si O Hf O O O Hf Hf Hf O O O Hf Hf O O O Hf Hf O O Hf O O O O Hf O O Hf Hf Hf O O O O O O Hf O Hf O O O O O Hf O Hf Hf O Hf O Hf O O O O O O Hf O Hf O O O O O Hf Hf O O O O O O O O O O O V O V O V O V", "tags": "10101111011001011011101010001011110111000010000100101010010000010110110022222221112212211212111112211222112221112121212121212121221122121211121111111111111111", "positions_angstrom": [[9.535, 6.218, 20.049], [9.276, 6.598, 9.095], [1.549, 9.918, 10.637], [2.996, 5.014, 5.378], [8.223, 2.06, 11.376], [8.14, 0.383, 13.416], [0.277, 3.511, 14.362], [10.373, 10.48, 12.402], [1.563, 6.036, 7.109], [8.704, 6.319, 10.583], [0.44, 0.507, 10.998], [9.256, 2.443, 7.663], [2.486, 1.594, 9.103], [5.892, 6.808, 16.622], [8.118, 1.306, 7.552], [9.739, 0.518, 9.89], [7.388, 4.906, 15.443], [5.619, 5.34, 8.649], [3.618, 0.774, 11.588], [3.155, 9.968, 10.756], [8.397, 8.148, 12.555], [3.418, 9.474, 7.632], [4.407, 3.268, 12.133], [8.483, 7.932, 8.577], [3.452, 5.733, 12.144], [4.455, 5.193, 6.081], [5.246, 6.572, 5.719], [1.819, 4.564, 6.446], [8.002, 4.559, 14.05], [4.248, 5.209, 7.739], [4.405, 1.724, 12.68], [1.713, 2.82, 9.891], [2.292, 8.44, 15.068], [9.59, 4.44, 13.811], [0.328, 7.123, 9.042], [7.574, 10.053, 10.954], [9.886, 0.443, 13.858], [2.74, 3.976, 10.295], [0.644, 3.569, 8.95], [4.739, 2.2, 7.795], [10.146, 8.079, 6.668], [4.772, 8.794, 7.056], [7.574, 9.534, 12.472], [6.522, 4.073, 8.13], [7.016, 1.912, 6.518], [3.622, 9.763, 9.235], [6.17, 6.789, 8.177], [10.269, 1.96, 14.073], [5.922, 2.996, 7.039], [5.887, 7.631, 6.804], [8.2, 0.872, 10.262], [8.675, 8.676, 7.151], [4.025, 1.518, 14.206], [8.685, 10.321, 7.2], [0.987, 2.034, 11.107], [0.257, 4.085, 6.342], [2.465, 3.141, 6.967], [0.564, 3.698, 15.894], [2.119, 8.528, 7.485], [7.323, 1.287, 8.966], [10.026, 3.853, 7.796], [3.101, 0.407, 6.899], [5.366, 3.873, 5.779], [7.396, 1.855, 12.753], [0.922, 7.451, 7.548], [7.814, 6.762, 11.859], [6.294, 7.239, 11.375], [9.201, 5.213, 8.196], [3.97, 4.511, 11.2], [5.153, 5.072, 10.187], [3.167, 1.871, 7.647], [7.318, 8.254, 6.314], [9.65, 2.74, 22.124], [8.295, 9.744, 23.584], [3.045, 6.239, 23.594], [8.295, 6.239, 23.586], [9.663, 6.238, 22.117], [6.994, 4.487, 23.223], [9.663, 9.741, 22.115], [1.787, 6.457, 19.474], [0.713, 1.001, 18.94], [1.624, 3.933, 13.52], [1.748, 7.989, 23.224], [7.0, 7.99, 23.215], [9.168, 4.956, 17.69], [8.237, 1.004, 21.634], [5.845, 2.742, 23.652], [0.796, 2.275, 17.273], [7.427, 8.666, 19.604], [2.987, 4.482, 21.643], [5.675, 7.905, 19.027], [1.74, 0.992, 23.231], [6.799, 5.503, 18.724], [4.185, 9.82, 20.092], [4.315, 6.183, 20.042], [5.963, 1.306, 12.41], [3.428, 8.005, 19.525], [0.593, 2.74, 23.654], [5.516, 4.487, 21.839], [5.585, 1.63, 18.72], [2.86, 4.703, 19.476], [4.411, 6.24, 22.122], [0.267, 4.487, 21.841], [5.855, 6.245, 23.644], [1.731, 9.158, 19.464], [9.608, 2.843, 20.017], [2.999, 7.992, 21.64], [5.515, 0.994, 21.839], [4.398, 2.741, 22.131], [4.264, 2.622, 19.933], [2.513, 0.568, 19.605], [7.012, 10.564, 19.02], [5.856, 9.738, 23.645], [5.278, 1.906, 16.7], [5.526, 7.991, 21.828], [9.378, 1.637, 17.329], [6.994, 0.992, 23.223], [7.249, 2.696, 19.014], [4.41, 9.741, 22.123], [0.347, 8.018, 15.339], [3.036, 2.743, 23.612], [0.141, 7.765, 19.146], [8.238, 4.481, 21.635], [8.472, 4.425, 19.422], [0.604, 6.243, 23.648], [0.495, 7.826, 17.248], [3.044, 9.743, 23.596], [3.7, 0.72, 18.04], [0.267, 0.994, 21.84], [2.986, 1.003, 21.645], [3.956, 7.855, 15.76], [4.879, 7.295, 13.862], [1.742, 4.487, 23.23], [8.287, 2.742, 23.603], [8.432, 7.825, 18.205], [0.277, 7.99, 21.831], [3.58, 7.469, 17.61], [8.25, 7.992, 21.63], [8.965, 1.127, 19.144], [8.053, 6.277, 16.75], [9.109, 7.064, 15.326], [0.603, 9.737, 23.647], [1.723, 3.443, 18.568], [1.049, 6.623, 13.71], [4.246, 4.907, 17.961], [9.414, 9.589, 19.917], [2.228, 1.321, 16.147], [10.107, 9.856, 14.953], [6.057, 9.308, 12.964], [3.175, 5.828, 15.001], [7.427, 3.054, 13.732], [2.322, 5.567, 13.623], [4.467, 9.857, 15.857], [5.346, 6.223, 18.186], [3.693, 8.668, 11.615], [3.944, 0.98, 16.063], [7.541, 5.554, 12.84], [5.078, 7.965, 12.403]]}, "run_times": ["melt and quench of 2 cells with the learned potential PET-MAD, 64 runs (158 atoms): 4,164 to 5,514 s each on 4 vCPUs (AMD EPYC).", "r²SCAN relaxation, 128 runs (158 atoms): 107 to 878 s each on 16 vCPUs (AMD EPYC, Intel Xeon).", "HSE06 single point, 4 runs (158 atoms): 490 to 1,251 s each on 16 vCPUs (AMD EPYC, Intel Xeon)."]}